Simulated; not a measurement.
{"formula": "Cs2MgCdBr6", "space_group": "R-3m", "property": "electric field gradients and quadrupole couplings", "method": {"name": "r²SCAN+rVV10", "program": "dft", "known_error": "In our tests on 74 crystals, 83 quadrupole couplings of various elements lay typically 10% from the measured ones, and within 25% four times in five, though small ones can be far off."}, "notes": ["The gradients are for atoms at rest. Vzz is the tensor's principal value of largest size. A coupling is the size of eQVzz/h, for the isotope's tabulated quadrupole moment Q (Stone, IAEA, INDC(NDS)-0833, 2021). A site's number counts its element's sites in the structure's order.", "The remaining notes are on the crystal's structure and ground state.", "The gap of a halide in r²SCAN+rVV10 is typically 25 to 35% too narrow, by our tests."], "structure": {"cell": {"a": 7.65, "c": 38.411}, "sites": [["Cs", "6c", 0, 0, 0.1245], ["Cs", "6c", 0, 0, 0.2911], ["Mg", "3a", 0, 0, 0], ["Mg", "3b", 0, 0, 0.5], ["Cd", "6c", 0, 0, 0.4139], ["Br", "18h", 0.1634, 0.8366, 0.4588], ["Br", "18h", 0.163, 0.837, 0.0401]], "relaxed_in": "r²SCAN+rVV10", "starting_structure": "a calculated one from the Alexandria database"}, "values": {"sites": {"Cs1": {"Vzz_1e21_V_per_m2": 1.71, "asymmetry": 0.0, "isotope": "133Cs", "quadrupole_coupling_size_MHz": 0.141, "highest_NQR_line_MHz": 0.03}, "Cs2": {"Vzz_1e21_V_per_m2": 1.41, "asymmetry": 0.0, "isotope": "133Cs", "quadrupole_coupling_size_MHz": 0.117, "highest_NQR_line_MHz": 0.025}, "Mg1": {"Vzz_1e21_V_per_m2": -0.019, "asymmetry": 0.0, "isotope": "25Mg", "quadrupole_coupling_size_MHz": 0.093, "highest_NQR_line_MHz": 0.028}, "Mg2": {"Vzz_1e21_V_per_m2": 0.031, "asymmetry": 0.0, "isotope": "25Mg", "quadrupole_coupling_size_MHz": 0.151, "highest_NQR_line_MHz": 0.045}, "Cd": {"Vzz_1e21_V_per_m2": -0.59, "asymmetry": 0.0}, "Br1": {"Vzz_1e21_V_per_m2": -12.8, "asymmetry": 0.66, "Vzz_axis": "at right angles to c", "isotope": "79Br", "quadrupole_coupling_size_MHz": 95.9, "highest_NQR_line_MHz": 51.3}, "Br2": {"Vzz_1e21_V_per_m2": 22.7, "asymmetry": 0.01, "Vzz_axis": "along its bonds to Cd and Mg", "isotope": "79Br", "quadrupole_coupling_size_MHz": 169, "highest_NQR_line_MHz": 84.7}}}, "ground_state": {"method": "r²SCAN+rVV10", "program": "dft", "energy_above_hull_meV_per_atom": 12, "magnetic_order": "none"}, "notes_on_the_results": {"notes": ["By Löwdin's projections, Br1's p orbital along the axis of Vzz holds 1.89 electrons, and the two across it 1.84 each on average; Br2's p orbital along the axis of Vzz holds 1.81 electrons, and the two across it 1.89 each on average. These counts move charge from anions to cations, so they compare only between sites with like neighbours, and to about 0.03 electron. In our tests an imbalance of under 0.2 electron followed the gradient poorly."]}, "run_times": {"this_property": ["r²SCAN+rVV10 single point with electric field gradients (20 atoms, 64 k-points): 15 s on 16 vCPUs (Intel Xeon).", "r²SCAN+rVV10 single point (20 atoms, 64 k-points): 14 s on 16 vCPUs (Intel Xeon).", "Together these used 7.7 vCPU-minutes."]}}